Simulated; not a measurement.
{"formula": "TiRhPdAl", "space_group": "I-4m2", "property": "Bader charges", "method": {"name": "r²SCAN, with Bader's analysis of the density", "program": "our DFT code", "known_error": "In our tests on over 100 crystals, our DFT code's and VASP's mean charges of an element differed by 0.01 e in the median, and by about 0.3 e at most, in perchlorates, where our DFT code's match a calculation with all the electrons."}, "notes": ["A Bader charge is not an oxidation state: in a salt it's usually smaller, and in an alloy it also counts how the atoms share the space.", "Our own script averages the atoms' charges, and gives any maximum of the density on a bond between two like atoms of a non-metal or metalloid to those atoms.", "Electrons between the atoms, as in an electride, count as an atom's unless the density has a maximum there."], "structure": {"cell": {"a": 4.041, "c": 7.066}, "sites": [["Ti", "2a", 0, 0, 0], ["Rh", "2c", 0, 0.5, 0.25], ["Pd", "2d", 0, 0.5, 0.75], ["Al", "2b", 0, 0, 0.5]], "relaxed_in": "r²SCAN", "starting_structure": "a calculated one from the Alexandria database"}, "values": {"mean_charges_e": {"Ti": 1.48, "Rh": -1.68, "Pd": -1.37, "Al": 1.56}, "mean_basin_volumes_Å3": {"Ti": 9.4, "Rh": 21.1, "Pd": 19.6, "Al": 7.6}}, "ground_state": {"method": "r²SCAN", "program": "our DFT code", "energy_above_hull_meV_per_atom": 27, "magnetic_order": "none"}, "run_times": {"this_property": ["Our DFT code, r²SCAN single point with Bader charges (4 atoms, 3,888 k-points): 29 s on 4 vCPUs (AMD EPYC)."]}}